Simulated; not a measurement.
{"formula": "Yb3Zn11", "space_group": "Immm", "property": "plasma frequency and Fermi velocity", "method": {"name": "r²SCAN", "program": "The DFT code and BoltzTraP2 26.3.1", "known_error": "In our tests on 28 metals, its plasma frequencies missed the measured ones by 13% in the median and were mostly too high, most of all in the magnets Fe and FeSn, at 1.7 and 2.6 times the measured."}, "notes": ["BoltzTraP2 interpolated the bands from 2493 irreducible k-points. The sums over the Fermi surface are at 300 K, without spin–orbit coupling. The plasma frequency is Drude's, unscreened. All electrons are taken to have one mean free path λ, which isn't calculated. Correlations that make electrons heavier are left out.", "The remaining notes are on the crystal's structure and ground state.", "r²SCAN binds trivalent Yb too weakly, by about 0.6 eV for each Yb atom beyond its usual error, and divalent YbCl₂ by 0.4, in our tests against measurement. It also puts Yb's filled 4f levels too high, which narrows the gap of a compound of divalent Yb or closes it."], "caution": "The crystal's structure or ground state is in some doubt; see the notes after the results.", "structure": {"cell": {"a": 4.348, "b": 8.72, "c": 12.874}, "sites": [["Yb", "2a", 0, 0, 0], ["Yb", "4i", 0, 0, 0.2939], ["Zn", "2d", 0.5, 0, 0.5], ["Zn", "4h", 0, 0.1813, 0.5], ["Zn", "8l", 0, 0.286, 0.1364], ["Zn", "8l", 0, 0.3569, 0.3389]], "relaxed_in": "r²SCAN", "starting_structure": "a calculated one from the Materials Project"}, "values": {"plasma_frequency_eV": 3.79, "rms_fermi_velocity_1e5_m_per_s": 4.09, "resistivity_times_mean_free_path_1e-16_ohm_m2": 15.3, "lowest_plasma_frequency_eV": 3.41, "highest_plasma_frequency_eV": 4.29, "resistivity_times_mean_free_path_along_best_axis_1e-16_ohm_m2": 12.1, "resistivity_times_mean_free_path_along_worst_axis_1e-16_ohm_m2": 18.7}, "ground_state": {"method": "r²SCAN", "program": "dft", "energy_above_hull_meV_per_atom": 0, "magnetic_order": "none"}, "notes_on_the_results": {"notes": ["The plasma frequency is 4.29 eV along a, 3.60 along b and 3.41 along c, with a root mean square of 3.79. On their own k-mesh, these sums have 0.57 states per eV and atom at the Fermi level.", "The resistivity times λ is 12.1 × 10⁻¹⁶ Ω m² along a, 16.6 along b and 18.7 along c, with a harmonic mean of 15.3.", "The remaining notes are on the crystal's structure and ground state.", "Spin–orbit coupling takes the ground state's density of states at the Fermi level from 0.56 to 1.16 per eV per atom. So large a change may come from a sharp peak, and is then unreliable."]}, "run_times": {"this_property": ["r²SCAN single point with band energies, 11 runs (14 atoms, 189 k-points): from 27 s (bands at 60 k-points) to 1.7 min (bands at 967 k-points) on 16 vCPUs (AMD EPYC), summing to 12 min.", "BoltzTraP2, band interpolation and Boltzmann transport, 5 runs (14 atoms, 27 bands): from 8 s (60 irreducible k-points) to 67 s (2,493 irreducible k-points) on 4 vCPUs (AMD EPYC), summing to 1.9 min.", "Together these used 3.2 vCPU-hours."]}}